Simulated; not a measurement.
{"formula": "FrBe2F5", "space_group": "C2", "property": "refractive index and optical absorption", "method": {"name": "r²SCAN with spin–orbit coupling, by independent particles, with the shift that would give HSE06's gap without the coupling, and without excitons, local fields or phonons", "program": "dft", "known_error": "In our tests it missed 15 measured gaps of compounds of Tl, Pb or Bi by 0.4 eV on average, mostly too low, and eight refractive indices were 4% too high."}, "notes": ["Each transition is smeared by 0.1 eV, which limits how well an onset is placed.", "The onsets rest on HSE06's gap, which is too narrow in such halides, and leave out excitons, which lower a real edge and so take back part of that error. In our tests on five, that gap lay from 1.5 eV under the measured edge of absorption to 0.3 above it.", "The remaining notes are on the crystal's structure and ground state.", "Nearly all the compounds of Fr from which the hull is built are copies of like elements' compounds, so a missing competing phase is likelier than usual.", "The gap of a halide in r²SCAN is typically 25 to 35% too narrow, by our tests.", "With spin–orbit coupling a gap in r²SCAN is usually too narrow, so it needn't be nearer the real one than the gap without."], "values": {"refractive_index_at_long_wavelengths": 1.42, "electronic_permittivity": 2.0, "refractive_index_at_589_nm": 1.42, "birefringence_at_long_wavelengths": 0.001, "birefringence_at_589_nm": 0.001, "abbe_number": 98, "onset_of_direct_absorption_at_1_per_μm_eV": 8.82, "onset_above_band_gap_eV": 0.25, "onset_of_direct_absorption_at_10_per_μm_eV": 9.79, "direct_absorption_at_589_nm_per_μm": 0, "efficiency_of_an_ideal_solar_cell_0.5_μm_thick_by_direct_absorption_percent": 0.0}, "structure": {"cell": {"a": 8.484, "b": 4.617, "c": 6.676, "beta": 93.84}, "sites": [["Fr", "2a", 0, 0, 0], ["Be", "4c", 0.1664, 0.5946, 0.5785], ["F", "2b", 0, 0.7171, 0.5], ["F", "4c", 0.1647, 0.4836, 0.7883], ["F", "4c", 0.2142, 0.3561, 0.4269]], "relaxed_in": "r²SCAN", "starting_structure": "a guess, made by putting other elements into another crystal's structure, with its cell estimated from like compounds, by learned potentials and a fit to DFT's volumes"}, "ground_state": {"method": "r²SCAN", "program": "dft", "energy_above_hull_meV_per_atom": 10, "magnetic_order": "none"}, "notes_on_the_results": {"notes": ["Every transition is moved up by 1.25 eV, which without the coupling would make the least direct gap 8.98 eV, as in HSE06. The coupling narrows r²SCAN's least direct gap by 0.22 eV, to 7.50 eV, which the shift makes 8.76 eV. It narrows r²SCAN's band gap by 0.25 eV, and the same change turns the 8.82 eV in HSE06 into 8.57 eV.", "Some polarisation reaches 1 per μm at 8.77 eV, and at 9.13 eV all of them do, a spread of 0.36 eV. The first polarisation lies along a and the last perpendicular to the ab plane, 90° apart.", "Up to 16 eV, the mean ε₂, smoothed by 0.1 eV, has a peak of 2.6 at 13.2 eV.", "Without the coupling, by the same functional and shift, absorption would reach 1 per μm at 9.04 eV, which is 0.22 eV above its band gap of 8.82 eV; the spread between polarisations would be 0.59 eV; the index at 589 nm would be 1.42; the Abbe number would be 103.8; a film's efficiency would be 0.0%.", "HSE06's own gap with the coupling is 8.42 eV, where this spectrum takes 8.57.", "The remaining notes are on the crystal's structure and ground state.", "The crystal lies 10 meV per atom above another structure of this formula, one built by analogy with a form of CsBe₂F₅, in space group P4_132."]}, "run_times": {"this_property": ["r²SCAN single point (8 atoms, 75 k-points): 6 s on 4 vCPUs (Intel Xeon).", "HSE06 single point with band energies (8 atoms, 48 k-points, bands at 4 k-points): 7 s on 16 vCPUs (Intel Xeon).", "r²SCAN+SOC single point with band energies (8 atoms, 75 k-points, with a search for the band edges over many further k-points): 67 s on 16 vCPUs (Intel Xeon).", "r²SCAN+SOC single point with independent-particle optics (8 atoms, 196 k-points, 5,292-point k-mesh for the optics, 68 empty bands): 44 min on 16 vCPUs (Intel Xeon).", "r²SCAN single point with independent-particle optics (8 atoms, 196 k-points, 5,292-point k-mesh for the optics, 34 empty bands): 3.6 min on 16 vCPUs (Intel Xeon).", "r²SCAN single point with independent-particle optics (8 atoms, 144 k-points, 34 empty bands, k·p interpolation between the k-points): 13 min on 4 vCPUs (Intel Xeon).", "Together these used 14 vCPU-hours."]}}